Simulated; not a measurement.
{"formula": "Ba2CeGaS5", "space_group": "Cmc2_1", "property": "orbital make-up of the electronic states", "method": {"name": "r²SCAN+rVV10, with Löwdin's projections of the states", "program": "our DFT code", "known_error": "In our tests on 61 crystals, our DFT code and VASP agreed within 0.05 eV on a centre and 1 point on a share nine times in ten, but another choice of orbitals often changes a share by 10 to 60% of itself, and typically moves a centre by 0.1 eV, or by 0.3 for an early metal's d and 0.7 for a metal's p."}, "notes": ["Our DFT code projects the states on free atoms' orbitals, made orthogonal by Löwdin's method, and our own script averages over energy, so counts and shares are approximate.", "A shell's centre is the mean energy of the middle 80% of its filled states, over all its element's atoms, and its marks are the means around their 10% and 90% points. Its count includes its share of the bonds, so a formally empty shell has one too.", "Energies are from the valence-band top, and states are counted down to −12 eV, or −17 for Ba 5p, Ce 5d, Ga 4s, Ga 4p and S 3p. A shell may have gaps between its marks, so its centre is a mean and needn't be a level. Weight in a distant band can pull a mark far out, and the centre too.", "The shares of the highest filled and the lowest empty state are means over any states that are degenerate with them. Those within 0.3 eV can differ, since a flatter band nearby can outweigh that state.", "The rest of the states lies in shells that aren't named, such as most elements' outer s, or in no orbital, as between the atoms. Most metals' empty p shells aren't projected on, so their neighbours' counts and shares take in part of that weight.", "The empty d shell of Ba is projected on for the shares, and not for the counts.", "The d shells of Ba and Ce are wide enough to take in part of the neighbours' states, so their weight in the filled states can be too high.", "These states are calculated without spin–orbit coupling, which would split Ba 5p and Ce 4f.", "The remaining notes are on the crystal's structure and ground state.", "r²SCAN leaves the 4f electron of trivalent Ce at the Fermi level, which can make an insulator a metal. A partly filled 4f shell has several states in r²SCAN, and a calculation can end in one that is up to 0.1 eV per atom above the lowest.", "Beside the open 4f shell of trivalent Ce, Eu or Yb, the gap in r²SCAN+rVV10 usually opens at the 4f levels, and was 4 to 8 times too narrow in our tests on five oxides.", "r²SCAN+rVV10 can choose the wrong magnetic order, or give one to a crystal that really has none."], "values": {"filled_shells": {"Ba 5p": {"electrons_per_atom": 6.0, "centre_eV": -13.35, "lower_mark_eV": -14.1, "upper_mark_eV": -12.2}, "Ce 5d": {"electrons_per_atom": 1.8, "centre_eV": null, "lower_mark_eV": null, "upper_mark_eV": -2.6}, "Ce 4f": {"electrons_per_atom": 1.2, "centre_eV": -0.34, "lower_mark_eV": -2.6, "upper_mark_eV": 0.0}, "Ga 4s": {"electrons_per_atom": 1.0, "centre_eV": -8.78, "lower_mark_eV": -14.6, "upper_mark_eV": -6.3}, "Ga 4p": {"electrons_per_atom": 1.7, "centre_eV": null, "lower_mark_eV": null, "upper_mark_eV": -3.8}, "S 3p": {"electrons_per_atom": 4.9, "centre_eV": -3.16, "lower_mark_eV": -5.1, "upper_mark_eV": -2.2}}, "shares_within_0.3_eV_of_the_valence_band_top_percent": {"Ce 4f": 96, "S 3p": 1, "Ga 4p": 1, "Ga 4s": 1, "the rest": 1}, "shares_within_0.3_eV_of_the_conduction_band_bottom_percent": {"Ga 4s": 28, "Ga 4p": 20, "S 3p": 18, "Ce 4f": 13, "Ba 5d": 6, "Ce 5d": 3, "the rest": 13}, "shares_of_the_highest_filled_state_percent": {"Ce 4f": 99}, "shares_of_the_lowest_empty_state_percent": {"Ce 4f": 40, "Ga 4s": 20, "Ga 4p": 13, "S 3p": 10, "Ba 5d": 3, "Ce 5d": 2, "the rest": 12}}, "structure": {"cell": {"a": 4.122, "b": 18.055, "c": 13.016}, "sites": [["Ba", "4a", 0, 0.117, 0], ["Ba", "4a", 0, 0.1281, 0.3495], ["Ce", "4a", 0, 0.1978, 0.6537], ["Ga", "4a", 0, 0.4472, 0.2653], ["S", "4a", 0, 0.0329, 0.6726], ["S", "4a", 0, 0.2975, 0.0096], ["S", "4a", 0, 0.3223, 0.3095], ["S", "4a", 0, 0.348, 0.6729], ["S", "4a", 0, 0.495, 0.9154]], "relaxed_in": "r²SCAN+rVV10", "starting_structure": "a calculated one from the Alexandria database"}, "ground_state": {"method": "r²SCAN+rVV10", "program": "our DFT code", "energy_above_hull_meV_per_atom": 27, "magnetic_order": "antiferromagnetic"}, "notes_on_the_results": {"notes": ["Part of Ce 5d lies far down, among the s bands, which pull its lower mark down to −12.9 eV, and can pull its centre too, which comes out at −4.60 eV, so neither is given as a value.", "Part of Ga 4p lies far down, among the s bands, which pull its lower mark down to −13.9 eV, and can pull its centre too, which comes out at −7.34 eV, so neither is given as a value.", "The highest energy at which Ba 5p holds most of the states is −13.02 eV, with no empty range between that and the next filled states."]}, "run_times": {"this_property": ["Our DFT code, r²SCAN+rVV10 single point with density of states, with its SCF unconverged, 2 runs (36 atoms, 48 k-points, 210-point k-mesh for the density of states, spin-polarised): 8.8 to 21 min each on 16 vCPUs.", "Our DFT code, r²SCAN+rVV10 single point with density of states, 2 runs (36 atoms, 48 k-points, 210-point k-mesh for the density of states, spin-polarised): 19 to 24 min each on 32 vCPUs.", "Together these used 31 vCPU-hours.", "Of these, the runs added for the analysis of the shells (methods run: r²SCAN+rVV10) used 18 vCPU-hours.", "Of these, the runs added for the analysis of the band edges (methods run: r²SCAN+rVV10) used 12 vCPU-hours.", "A calculation may also rest on runs that weren't added for it."]}}